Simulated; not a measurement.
{"formula": "Cu2ZnGeTe4", "space_group": "I-42m", "property": "effective masses", "method": {"name": "HSE06 with spin–orbit coupling and without phonons, as the bare bands' conductivity masses, averaged over each edge's carriers at 300 K", "program": "dft"}, "notes": ["Coordinates of k are in the reciprocal axes of the conventional cell.", "The remaining notes are on the crystal's structure and ground state.", "r²SCAN+rVV10 puts Cu's and Ag's filled d levels too high, so such a compound's gap is typically 0.6 to 1.1 eV too narrow, and can close."], "caution": "Some of these results are doubtful; see the notes after them.", "values": {"electron_mass_mₑ": 0.24, "electron_mass_in_the_lightest_direction_mₑ": 0.23, "electron_mass_in_the_heaviest_direction_mₑ": 0.25, "electron_density_of_states_mass_mₑ": 0.34, "effective_density_of_conduction_states_at_300_K_per_cm3": 5.1e+18, "hole_mass_mₑ": 0.37, "hole_mass_in_the_lightest_direction_mₑ": 0.35, "hole_mass_in_the_heaviest_direction_mₑ": 0.39, "hole_density_of_states_mass_mₑ": 0.46, "effective_density_of_valence_states_at_300_K_per_cm3": 7.7e+18}, "structure": {"cell": {"a": 5.996, "c": 11.911}, "sites": [["Cu", "4d", 0, 0.5, 0.25], ["Zn", "2a", 0, 0, 0], ["Ge", "2b", 0, 0, 0.5], ["Te", "8i", 0.2487, 0.2487, 0.3674]], "relaxed_in": "r²SCAN+rVV10", "starting_structure": "a calculated one from the Materials Project"}, "ground_state": {"method": "r²SCAN+rVV10", "program": "dft", "energy_above_hull_meV_per_atom": 14, "magnetic_order": "none"}, "notes_on_the_results": {"notes": ["Electrons at 300 K, from the DFT code's levels in HSE06, with spin–orbit coupling. The sums are on a k-mesh of 32,768 points, which is filled where there are carriers. HSE06's levels were found at 117 distinct points, and give a gap of 0.17 eV. The electrons lie in two valleys at the zone-boundary point k = (0.5, 0.5, 0). Another minimum is 0.12 eV further from the gap, in one valley at Γ.", "Over all their valleys, the conductivity mass is 0.23 mₑ in the ab plane and 0.25 along c, with a harmonic mean of 0.24. The density-of-states mass is 0.34 mₑ, and so the complexity factor is 1.8, which is that mass over the conductivity mass's harmonic mean in all three directions, both unrounded, to the power 3/2. Among the calculated states within 0.1 eV of the edge and the valleys within 0.2 eV, the next band lies at least 1.41 eV higher at the same wavevector.", "HSE06 can misplace one valley against another by 0.1 eV. The assured values, the least that are left with any one moved that far, though none beyond 0.2 eV is moved towards the edge, are 0.34 mₑ for the density-of-states mass and 1.7 for the complexity factor. With such a move either way, of the farther valleys too, or with none, the conductivity mass is estimated at 0.22 to 0.23 mₑ in whichever direction is then lightest, and 0.24 to 0.25 in the heaviest.", "The least direct gap is only 0.30 eV. Light masses often go nearly as that gap, and then share HSE06's error in it. Their mean at 300 K can be well above the mass at the edge itself.", "Holes at 300 K, from the DFT code's levels in HSE06, with spin–orbit coupling. The sums are on a k-mesh of 84,672 points, which is filled where there are carriers. HSE06's levels were found at 260 distinct points, and give a gap of 0.18 eV. The holes lie in one valley at Γ.", "Over all their valleys, the conductivity mass is 0.39 mₑ in the ab plane and 0.35 along c, with a harmonic mean of 0.37. The density-of-states mass is 0.46 mₑ, and so the complexity factor is 1.3, which is that mass over the conductivity mass's harmonic mean in all three directions, both unrounded, to the power 3/2. Among the calculated states within 0.1 eV of the edge, the next band lies at least 0.02 eV lower at the same wavevector."], "on_the_method": {"known_error": "We have no test on so narrow a gap, and in our tests on 15 crystals without moments and with gaps over 1 eV, HSE06's electron masses were typically 10% from the measured ones, while holes' are less sure."}}, "run_times": {"this_property": ["HSE06 single point with band energies, 2 runs (8 atoms, 75 k-points): 58 s (bands at 2 k-points) and 82 s (bands at 3 k-points) on 16 vCPUs (AMD EPYC).", "HSE06 single point (8 atoms, 75 k-points): 42 s on 16 vCPUs (AMD EPYC).", "r²SCAN single point with band energies, 2 runs (8 atoms, 32 k-points, bands at 36 k-points): 18 to 22 s each on 4 vCPUs.", "HSE06+SOC single point with band energies, 48 runs (8 atoms, 32 k-points): from 3.8 min (bands at 2 k-points) to 18 min (bands at 11 k-points) on 16 vCPUs, summing to 8.6 h.", "Together these used 138 vCPU-hours."]}}